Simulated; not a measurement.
{"formula": "SrNiSi", "space_group": "Pnma", "property": "optical response and colour of a metal", "method": {"name": "r²SCAN", "program": "dft", "known_error": "In our tests on 21 metals, its reflectance near 633 nm missed the measured one by 4 percentage points in the median, but by 19 to 28 in copper, TiN and AuAl₂, and in an earlier test by 38 in VN."}, "notes": ["The spectrum is that of independent particles, without local fields or spin–orbit coupling. The free electrons' damping isn't calculated, but taken as 0.1 eV. The transitions between bands are smeared by 0.1 eV, and their lifetimes, which would smooth peaks and dips, are left out.", "A reflectance is a flat surface's at normal incidence, and the colour is that of its mirror reflection in daylight. They and ε are means over polarisations. The film is free-standing and has that mean ε, and the sunlight is AM1.5G. The sphere is far smaller than the wavelength, and a value for a range is a mean over photon energy.", "The lowest plasmon is taken as the first energy at which ε₁ rises through zero with an ε₂ under 2, or under 5 if that zero is sharp. The strongest peak of energy loss can lie far higher."], "values": {"unscreened_plasma_energy_of_free_electrons_eV": 2.35, "least_unscreened_plasma_energy_over_polarisations_eV": 1.57, "polarisation_of_plasmon_and_onset": "along b", "lowest_plasmon_eV": 3.78, "interband_onset_eV": null, "width_of_clear_window_above_plasmon_eV": 0.0, "reflectance_percent": {"450 nm": 38, "550 nm": 44, "633 nm": 46, "650 nm": 46}, "permittivity_at_633_nm": {"ε1": -1.1, "ε2": 11}, "interband_ε2": {"0.5 eV": 43, "0.75 eV": 54, "1 eV": 30, "1.25 eV": 20, "1.5 eV": 13, "2 eV": 11, "3 eV": 7.1, "5 eV": 5.2}, "plasmonic_quality_−ε1/ε2_at_633_nm": 0.1, "colour_CIELAB": {"L*": 72, "a*": -1, "b*": 7, "C*": 7}, "sunlight_absorbed_by_an_opaque_piece_percent": 49, "daylight_through_a_10_nm_film_percent": 43, "width_of_hyperbolic_range_eV": 0.0, "absorption_of_a_small_sphere_in_water_um2_per_um3": {"400 to 700 nm": 26, "700 to 1350 nm": 7.9}, "mean_interband_ε2_from_800_to_2500_nm": 33}, "structure": {"cell": {"a": 5.713, "b": 4.074, "c": 11.338}, "sites": [["Sr", "4c", 0.1172, 0.25, 0.146], ["Ni", "4c", 0.0991, 0.25, 0.4545], ["Si", "4c", 0.3732, 0.25, 0.8792]], "relaxed_in": "r²SCAN", "starting_structure": "a guess, made by putting other elements into another crystal's structure, and relaxing or resizing it with learned potentials"}, "ground_state": {"method": "r²SCAN", "program": "dft", "energy_above_hull_meV_per_atom": 13, "magnetic_order": "none"}, "notes_on_the_results": {"notes": ["The free electrons' plasma energy is 2.35 eV (1.6 along a, 2.9 along b and 2.4 along c). The plasmon is given for light polarised along b, where the crystal conducts best. That polarisation's ε₁ first rises through zero at 0.29 eV, but with an ε₂ of 64 that is too damped to count as a plasmon. The lowest zero that is sharp, or has little loss, is the plasmon at 3.78 eV. By axis, the lowest plasmons are: none under 8 eV (a zero at 0.25 eV is too damped) along a, 3.78 eV (a zero at 0.29 eV is too damped) along b and none under 8 eV (a zero at 0.39 eV is too damped) along c.", "Up to 8 eV, the mean ε₂ of the transitions between bands has local peaks of 64 at 0.6 eV and 6.6 at 4.6 eV. For light polarised along b, the ε₂ of the transitions between bands is already over 1 at 0.3 eV, the lowest energy that is looked at, so no onset is given. It is over 1 at the plasmon, so no clear window, in which it would stay under 1, opens there.", "At 633 nm, by axis, ε is 1.2 + 12i along a, −5.7 + 12i along b and 1.2 + 8.0i along c. Depending on the polarisation, it reflects 44% along a, 57% along b and 36% along c, a contrast of 21 points.", "Between 0.5 and 5 eV, a small sphere of it in water absorbs with its most prominent peak at 3.68 eV, where its cross-section for each volume is 52 μm² per μm³ and ε is −0.99 + 4.2i for the polarisation that absorbs most. By 5 eV that cross-section has risen further, to 72. The sphere's plasmon needs ε₁ near −3.5 and a small ε₂.", "From 0.69 eV to 3.77 eV, ε₁ is negative for one polarisation and positive for another, and that is the widest of several such stretches. But to count as hyperbolic it has to be larger in size than ε₂ in both, and no such range is 0.05 eV wide. Within that stretch it comes nearest at 0.96 eV, where ε is 7.8 + 17i along a, −37 + 45i along b and 7.8 + 34i along c.", "The remaining notes are on the crystal's structure and ground state.", "The crystal lies 13 meV per atom above another structure of this formula, one built by analogy with a form of SrPdSi, in space group P2_13."]}, "run_times": {"this_property": ["r²SCAN single point with independent-particle optics (12 atoms, 240 k-points, 120-point k-mesh for the optics, 181 bands, k·p interpolation between the k-points): 3.2 min on 4 vCPUs (Intel Xeon)."]}}